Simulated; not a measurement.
{"formula": "Ba3AgNbS6", "space_group": "R-3c", "property": "band gap under pressure", "method": {"name": "r²SCAN+rVV10, from cells of slightly less and more volume with the shape and atoms relaxed, at 0 K", "program": "dft", "known_error": "In our tests of r²SCAN on nine mostly stiff crystals without moments, the gap's dE/d ln V was on average 1.0 eV from the measured one and its dE/dP 7 meV per GPa, though a soft crystal's error per GPa can be many times that."}, "notes": ["The remaining notes are on the crystal's structure and ground state.", "r²SCAN+rVV10 puts Cu's and Ag's filled d levels too high, so such a compound's gap is typically 0.6 to 1.1 eV too narrow, and can close."], "caution": "Some of these results are doubtful; see the notes after them.", "values": {"gap_slope_with_pressure_meV_per_GPa": -24.8, "gap_slope_with_log_volume_eV": 1.33, "least_direct_gap_slope_with_log_volume_eV": 0.97, "hydrostatic_bulk_modulus_GPa": 53.8}, "structure": {"cell": {"a": 11.91, "c": 13.754}, "sites": [["Ag", "6a", 0, 0, 0.25], ["Ba", "18e", 0.3728, 0, 0.25], ["Nb", "6b", 0, 0, 0], ["S", "36f", 0.025, 0.179, 0.3937]], "relaxed_in": "r²SCAN+rVV10", "starting_structure": "a guess, made by putting other elements into another crystal's structure, and relaxing or resizing it with learned potentials"}, "ground_state": {"method": "r²SCAN+rVV10", "program": "dft", "energy_above_hull_meV_per_atom": 0, "band_gap_eV": 0.91, "magnetic_order": "none"}, "notes_on_the_results": {"notes": ["With 2% less and more volume (steps of 0.02 in ln V), and the shape and atoms relaxed, the pressure changes by +1.12 and −1.03 GPa, which is a bulk modulus of 53.8 GPa. Each 1% of volume changes a by 0.31% and c by 0.39%.", "The r²SCAN+rVV10 gap changes by −27 meV when squeezed and by +26 meV when stretched, so dE/d ln V is 1.33 eV and dE/dP is −24.8 meV per GPa.", "The least direct gap changes by −19 meV when squeezed and by +19 meV when stretched, so its dE/d ln V is 0.97 eV and its dE/dP is −18.0 meV per GPa.", "A slope of under 1 eV in the volume is within the method's error, so even its sign is unsure."]}, "run_times": {"this_property": ["r²SCAN+rVV10 relaxation in a fixed cell, 5 runs (22 atoms, 108 k-points): from 12 s (1 step) to 25 s (4 steps) on 16 vCPUs (AMD EPYC), summing to 91 s.", "r²SCAN+rVV10 single point with band energies, 3 runs (22 atoms, 54 k-points, bands at 24 k-points): 11 to 12 s each on 16 vCPUs (AMD EPYC), summing to 35 s.", "Together these used 34 vCPU-minutes."]}}